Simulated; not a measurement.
{"formula": "InSi23", "space_group": "Pm-3n", "property": "plasma frequency and Fermi velocity", "method": {"name": "r²SCAN", "program": "The DFT code and BoltzTraP2 26.3.1", "known_error": "In our tests on 28 metals, its plasma frequencies missed the measured ones by 13% in the median and were mostly too high, most of all in the magnets Fe and FeSn, at 1.7 and 2.6 times the measured."}, "notes": ["BoltzTraP2 interpolated the bands from 168 irreducible k-points. The sums over the Fermi surface are at 300 K, without spin–orbit coupling. The plasma frequency is Drude's, unscreened. All electrons are taken to have one mean free path λ, which isn't calculated. Correlations that make electrons heavier are left out."], "structure": {"cell": {"a": 10.21}, "sites": [["In", "2a", 0, 0, 0], ["Si", "6c", 0.25, 0, 0.5], ["Si", "16i", 0.1836, 0.1836, 0.1836], ["Si", "24k", 0, 0.3083, 0.1173]], "relaxed_in": "r²SCAN", "starting_structure": "a calculated one from the Alexandria database"}, "values": {"plasma_frequency_eV": 1.68, "rms_fermi_velocity_1e5_m_per_s": 3.56, "resistivity_times_mean_free_path_1e-16_ohm_m2": 63.4}, "ground_state": {"method": "r²SCAN", "program": "dft", "energy_above_hull_meV_per_atom": 118, "magnetic_order": "none"}, "notes_on_the_results": {"notes": ["The remaining notes are on the crystal's structure and ground state.", "The ground state's Fermi level lies about 0.3 eV above a gap of about 1.0 eV, with 2 electrons between them for every 48 atoms."]}, "run_times": {"this_property": ["r²SCAN single point with band energies, 9 runs (48 atoms, 54 k-points): from 13 s (bands at 10 k-points) to 1.8 min (bands at 320 k-points) on 16 vCPUs (AMD EPYC), summing to 9.6 min.", "BoltzTraP2, band interpolation and Boltzmann transport, 5 runs (48 atoms): from 2 s (4 bands, 10 irreducible k-points) to 3 s (6 bands, 168 irreducible k-points) on 4 vCPUs (AMD EPYC), summing to 11 s.", "Together these used 2.6 vCPU-hours."]}}